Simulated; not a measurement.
{"formula": "Ca2Au9Zn3", "space_group": "C222", "property": "orbital make-up of the electronic states", "method": {"name": "r²SCAN, with Löwdin's projections of the states", "program": "our DFT code", "known_error": "In our tests on 61 crystals, our DFT code and VASP agreed within 0.05 eV on a centre and 1 point on a share nine times in ten, but another choice of orbitals often changes a share by 10 to 60% of itself, and typically moves a centre by 0.1 eV, or by 0.3 for an early metal's d and 0.7 for a metal's p."}, "notes": ["Our DFT code projects the states on free atoms' orbitals, made orthogonal by Löwdin's method, and our own script averages over energy, so counts and shares are approximate.", "A shell's centre is the mean energy of the middle 80% of its filled states, over all its element's atoms, and its marks are the means around their 10% and 90% points. Its count includes its share of the bonds, so a formally empty shell has one too.", "In our tests against measurement (in arXiv:1505.05245 and arXiv:2007.11150), r²SCAN put the d states of Zn and Cd 1.6 to 3.2 eV too high.", "Energies are from the Fermi level, and states are counted down to −12 eV, or −17 for Zn 3d. A shell may have gaps between its marks, so its centre is a mean and needn't be a level. Weight in a distant band can pull a mark far out, and the centre too.", "Densities of states are of both spins, and are converged to about 5%, except beside narrow peaks and in dips. Those at the Fermi level are averaged over about 0.1 eV, so beside a steep edge they take in its tail.", "The empty d shell of Ca is projected on for the shares, and not for the counts.", "The d shell of Ca is wide enough to take in part of the neighbours' states, so its weight at the Fermi level can be too high.", "These states are calculated without spin–orbit coupling, which would split Au 5d."], "caution": "Some of these results are doubtful; see the notes after them.", "values": {"filled_shells": {"Au 5d": {"electrons_per_atom": 9.8, "centre_eV": -4.66, "lower_mark_eV": -6.2, "upper_mark_eV": -2.9}, "Zn 3d": {"electrons_per_atom": 10.0, "centre_eV": -7.6, "lower_mark_eV": -8.0, "upper_mark_eV": -6.7}}, "states_at_the_fermi_level_per_eV_per_atom": 0.27, "mean_states_per_eV_per_atom_in_ranges_from_the_fermi_level": {"−1.5 to 0 eV": 0.27, "−0.3 to 0 eV": 0.26, "0 to 0.3 eV": 0.26, "0 to 1.5 eV": 0.32}, "shares_at_the_fermi_level_percent": {"Ca 3d": 18, "Au 5d": 13, "Zn 3d": 1, "the rest": 69}, "states_at_the_fermi_level_per_eV_per_atom_of_its_element": {"Ca 3d": 0.33, "Au 5d": 0.054, "Zn 3d": 0.006}}, "structure": {"cell": {"a": 5.301, "b": 9.914, "c": 9.905}, "sites": [["Ca", "4k", 0.25, 0.25, 0.2434], ["Au", "2a", 0, 0, 0], ["Au", "4k", 0.25, 0.25, 0.5425], ["Au", "4k", 0.25, 0.25, 0.9412], ["Au", "8l", 0.2475, 0.4498, 0.7405], ["Zn", "2b", 0, 0.5, 0], ["Zn", "2c", 0.5, 0, 0.5], ["Zn", "2d", 0, 0, 0.5]], "relaxed_in": "r²SCAN", "starting_structure": "a calculated one from the Materials Project"}, "ground_state": {"method": "r²SCAN", "program": "our DFT code", "energy_above_hull_meV_per_atom": 7, "magnetic_order": "none"}, "notes_on_the_results": {"notes": ["Within 1.5 eV of the Fermi level the density of states, per eV and atom and averaged over about 0.1 eV, is highest (0.37) at +0.90 eV. Within 1.5 eV of the Fermi level it is lowest (0.23) at −0.35 eV.", "The rest of the states lies in shells that aren't named, such as most elements' outer s, or in no orbital, as between the atoms. At the Fermi level it is so large that the named shells are a poor description. Most metals' empty p shells aren't projected on, so their neighbours' counts and shares take in part of that weight.", "The remaining notes are on the crystal's structure and ground state.", "The crystal lies 7 meV per atom above another structure of this formula, one from Alexandria in space group C2/c."]}, "run_times": {"this_property": ["Our DFT code, r²SCAN single point with density of states, 2 runs (14 atoms, 256 k-points, 1,372-point k-mesh for the density of states): 1.7 min each on 16 vCPUs (AMD EPYC).", "Of these, the runs added for the analysis of the shells (methods run: r²SCAN) used 27 vCPU-minutes.", "Of these, the runs added for the analysis of the Fermi level (methods run: r²SCAN) used 27 vCPU-minutes.", "A calculation may also rest on runs that weren't added for it."]}}